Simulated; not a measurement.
{"material": "amorphous Sb₂₇Ga₁₇Ge₆Te₅₀", "nominal_atomic_percent": {"Ga": 17.0, "Ge": 6.0, "Sb": 27.0, "Te": 50.0}, "how_its_cells_were_made": "A learned potential (a NEP) cooled 6 melts of about 100 atoms (starting temperature 1200 K) at 0.7 K/ps, under 0.3 GPa, and another, PET-MAD, annealed them. VASP, in r²SCAN+rVV10 without spin, then relaxed each glass's atoms and volume at 0 K. The melts were cooled under a load, which was chosen to bring six trial glasses near their measured densities. So fast a quench leaves more disorder than a real glass has, and the composition may really crystallise or unmix.", "cells": 6, "density": {"method": "The volume that VASP's r²SCAN+rVV10 gave after the learned potential's quench.", "known_error": "It was about 4% under the measured density in 32 chalcogenide glasses and films.", "g_per_cm3": 5.66}, "thermal_conductivity": {"method": "Calculated by the harmonic theory of Allen and Feldman, in r²SCAN+rVV10 without spin, by our plane-wave PAW DFT code. That relaxed each cell's atoms again at its volume, to 0.003 eV/Å, and found its force constants by perturbation theory, at 420 eV and Γ. They were interpolated to 4×4×4 wavevectors, with the long-ranged forces of the Born charges. Those forces are left out in cells 3 and 6, where the filled and empty levels at that k-point, which may be a defect's, lie within 0.5 eV, and the levels there are smeared by 0.05 eV. A mode's diffusivity sums its couplings to the others by the heat flux, and we gave that sum's delta function a Gaussian's standard deviation of 0.3 to 0.31 meV, which is four spacings of the lower half of the modes. The modes have Bose–Einstein statistics, and the structure is frozen at every temperature. Anharmonicity, the long free paths of sound waves, any electrons' heat and a film's interfaces are left out.", "known_error": "It usually reads low, and it failed its check on changes. For about 35 chalcogenide glasses and films at room temperature, it gave a median of about 0.75 of the measured value, and 0.6 to 1.15 for eight in ten. Most bulk selenides read about 0.7, as did Ge₂Sb₂Te₅, the best-measured film, while one laboratory's films and two Te-rich glasses mostly read high. It followed the changes among bulk Ge–Ga–Se glasses, but among like tellurides it did worse than assuming none. Other temperatures are unchecked, and many such glasses soften or crystallise below 600 K.", "numerical_tests": "In tests on about ten chalcogenide cells, another k-point moved the value at 300 K by up to 4%, and the recommended 500 eV by about 1% at most. Leaving out the Born charges' forces lowered it by 2 to 6%. VASP's force constants, with our own sum, gave 7% more in one cell. Twice the atoms moved GeSe₂'s by −1 ± 3%.", "cautions": ["Some of these results are doubtful; see the notes after them."], "at_300_k_w_per_m_k": 0.148, "its_standard_error_over_the_cells": 0.002, "by_cell_at_300_k_w_per_m_k": {"1": 0.147, "2": 0.143, "3": 0.153, "4": 0.146, "5": 0.151, "6": 0.15}, "thermal_diffusivity_at_300_k_mm2_per_s": 0.122, "by_temperature_w_per_m_k": {"100 K": 0.139, "150 K": 0.145, "200 K": 0.147, "250 K": 0.148, "300 K": 0.148, "400 K": 0.149, "500 K": 0.149, "600 K": 0.149}, "notes_on_the_results": {"cautions": ["In cell 3, some interpolated modes away from Γ are imaginary, and are left out."]}}, "minimum_thermal_conductivity": {"method": "Cahill and Pohl's formula, for comparison, with the speeds of sound from Voigt's averages of VASP's r²SCAN+rVV10 elastic constants. For those a learned potential proposed how the ions follow a strain.", "known_error": "It reads high. For about 35 chalcogenides, the value at 300 K was a median 1.3 times the measured one, and 1.1 to 2.1 for eight in ten. Such cells' Young's moduli average about 14% under the measured ones, so the speeds are probably a little low.", "longitudinal_and_transverse_speeds_km_per_s": [2.48, 1.36], "at_300_k_w_per_m_k": 0.28, "at_high_temperature_w_per_m_k": 0.28}, "thermodynamics": {"method": "Our harmonic sums over the same r²SCAN+rVV10 modes of our DFT code, at constant volume.", "known_error": "They weren't checked against measurements. They leave out anharmonicity, expansion, the glass transition and the configurational entropy.", "heat_capacity_j_per_g_k": {"100 K": 0.176, "150 K": 0.198, "200 K": 0.207, "250 K": 0.212, "300 K": 0.215, "400 K": 0.217, "500 K": 0.219, "600 K": 0.219}, "vibrational_entropy_at_300_k_j_per_k_and_mole_of_atoms": 46.6, "zero_point_energy_mev_per_atom": 20.0}, "vibrations": {"method": "Our sums over the same harmonic r²SCAN+rVV10 modes and Allen–Feldman diffusivities of our DFT code, with the cells pooled. A participation ratio is 1 where all atoms share a mode's energy equally.", "known_error": "They weren't checked against measurements. In four cells of various glasses, VASP's wavenumbers agreed within about 5 cm⁻¹ (root mean square). So small a cell describes the lowest band poorly, and overstates a localised mode's participation ratio.", "columns": ["per cent of the modes", "their mean diffusivity in mm²/s", "per cent of the conductivity at 300 K", "their mean participation ratio at Γ", "per cent of the infrared intensity at Γ, by the Born charges of cells 1, 2, 4 and 5"], "by_wavenumber_per_cm": {"0 to 20": [2.3, 0.567, 10.9, 0.31, 1.0], "20 to 40": [10.4, 0.299, 26.1, 0.46, 4.0], "40 to 60": [15.5, 0.209, 27.2, 0.5, 6.1], "60 to 80": [15.1, 0.15, 18.9, 0.49, 7.3], "80 to 100": [9.0, 0.084, 6.3, 0.33, 8.3], "100 to 120": [6.5, 0.051, 2.8, 0.21, 13.0], "120 to 140": [8.3, 0.04, 2.7, 0.21, 9.9], "140 to 160": [9.3, 0.029, 2.1, 0.17, 11.4], "160 to 180": [8.4, 0.023, 1.5, 0.14, 10.7], "180 to 200": [5.7, 0.016, 0.7, 0.08, 11.7], "200 to 220": [5.4, 0.013, 0.5, 0.07, 11.0], "220 to 240": [3.2, 0.008, 0.2, 0.05, 5.1], "240 to 260": [0.5, 0.001, 0.0, 0.03, 0.4], "260 to 280": [0.3, 0.0, 0.0, 0.02, 0.1], "280 to 300": [0.1, 0.0, 0.0, 0.02, 0.0]}}, "dielectric_response": {"method": "Perturbation theory in r²SCAN+rVV10 by our DFT code, on one shifted k-point, with the ions' part from the harmonic modes at Γ. One soft mode can dominate that part in a cell, so these are medians over cells 1, 2, 4 and 5.", "known_error": "These weren't checked against measurements, and defect levels in a quenched cell's gap can inflate them. In 99 chalcogenide cells the electronic constant was a median 6% above that of a method in VASP, and the static one 9%. In cells 1, 2, 4 and 5, the program warned that the k-points may be too few for this response.", "electronic_dielectric_constant": 16.8, "static_dielectric_constant": 33.6, "mean_born_charges_e": {"Ga": 2.43, "Ge": 1.82, "Sb": 1.7, "Te": -1.97}}, "run_times": ["r²SCAN+rVV10 relaxation, perturbation theory with a field and Allen–Feldman sums in our DFT code, 4 runs (100 atoms): 3,849 to 4,641 s each on 16 vCPUs (AMD EPYC).", "r²SCAN+rVV10 relaxation, perturbation theory and Allen–Feldman sums in our DFT code, 2 runs (100 atoms): 4,154 to 4,289 s each on 16 vCPUs (AMD EPYC)."]}